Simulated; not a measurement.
{"material": "amorphous AlN", "defect": "Sn in place of Al", "method": "These results are calculated by density functional theory, in the hybrid HSE06 unless a key names another functional. The film is modelled by 6 periodic cells, with no surface, which were chosen from 12 for a low energy and a wide gap. First the learned potential PET-MAD-S 1.6 quenched them from the melt at about 100 K/ps, with springs to keep hot anions from pairing. r²SCAN then aged each by keeping whichever of over 100 local disturbances lowered it, and r²SCAN+rVV10 relaxed it to zero stress. Plain r²SCAN then relaxed its atoms once more. Each site is a random Al atom of a cell. The film only relaxes about the defect, and isn't melted or annealed with it, so an impurity that was there during growth may be bonded otherwise. Our plane-wave PAW DFT code relaxed each charge at fixed volume and spin, first in r²SCAN (500 eV) from distorted starts and from the neighbouring charges' structures, and then in HSE06 (450 eV) from the best of those, at the k-point (¼, ¼, ¼), with Γ too for the band edges. Spin–orbit coupling and zero-point motion are left out. Charged cells have Kumagai and Oba's correction, and vertical levels that of Gake et al., both in our own code, with the film's dielectric constants from perturbation theory in r²SCAN, at Γ in one to three of its cells.", "known_error": "In our tests, mostly on vacancies, H and main-group guests in oxides and nitrides, a site's thermodynamic level in HSE06 moved by 0.05 eV in VASP at the same structures (root mean square), by 0.2 in a cell four times as large, and by 0.2 with 60% more starts, which moved a mean of six sites by 0.1. Most hardly moved, and a few by 1 eV or more. Those starts moved HSE06's vertical levels by 0.4 eV, and formation energies in both HSE06 and r²SCAN by 0.2, apart from two sites in Si₃N₄. Where we compared them, HSE06's gaps of such cells lay from about 1.5 eV under measured ones (SiO₂ and AlN) to about 1 over (Nb₂O₅), so whether a level near an edge is in a real film's gap isn't settled.", "check_against_measurements": "We found no measured level of an identified defect in an amorphous nitride. In HSE06, eleven vertical levels in amorphous oxides were 0.9 eV from measured absorption, photoemission and detrapping energies (root mean square), which misses our bar of 0.6, though an absorption also has the attraction that these leave out. The error in a change was 1.2 eV, against 2.1 for predicting none. HSE06's thermodynamic levels in two silicate glasses failed against redox potentials in melts: under 80% of pairs were in order, and changes were worse than predicting none. A melt compensates each charge and these cells don't, and the errors follow the defect's charge, by about 1 eV for each unit.", "definitions": "A level is the Fermi level at which two relaxed charges are equal in energy, whatever barrier lies between them. A vertical level keeps the atoms of its first charge, and has no attraction between electron and hole. Each method's edges are its own highest filled and lowest empty levels of the same cell with nothing added. They can be tail states, and they and the film's own traps can lie on the miscoordinated atoms that a fast quench leaves. U is the level at which a charge gains an electron less that at which it loses one. It is given only at sites where every carrier is on or beside the defect, and the spin on the Sn changes in both steps with no bond between anions made or broken, so its mean needn't be the difference of the mean levels. A carrier counts as spread if under about half of it lies in a sphere of 15 atoms' volume. So small a cell can't hold a shallow, hydrogen-like state. A state with no unpaired electron is spin-restricted. Each method has its own state of each charge, which is the lowest that it found, except that one with a spread carrier has to be 0.7 eV lower to count, and one with a carrier trapped elsewhere 0.5 eV. Charges that weren't tried can be lower, as the film itself can trap further carriers. A bond is any contact within 0.45 Å of the covalent radii's sum that no third atom bridges at over 80°. Formation energies have the Fermi level at the method's own valence edge, and exchange atoms with grey Sn and fcc Al. They leave out what the glass itself gained, where undoing the defect shows a gain. If the Sn held all the change, its formal valence would be the charge plus 3. An atom's spin or share is that in its Voronoi cell.", "charges_tried": ["+1", "0", "−1"], "site": "5 of 6", "place_angstrom": [6.77, 8.62, 6.18], "bonds_of_the_Al_that_was_there_in_r2scan": "N at 1.84, N at 1.85, N at 1.86, N at 1.89 Å", "the_host_cells_atoms_by_number_of_bonds_in_r2scan": {"Al": {"3": 2, "4": 50, "5": 2}, "N": {"3": 3, "4": 48, "5": 3}}, "structure_before_relaxing_made_from_the_r2scan_host": {"lattice_angstrom": [[10.479, -0.015, 0.032], [-0.015, 10.631, 0.062], [0.032, 0.062, 10.522]], "positions_angstrom": {"Al1": [3.15, 1.69, 5.89], "Al2": [1.75, 6.84, 5.74], "Al3": [10.29, 4.78, 3.6], "Al4": [6.52, 10.63, 10.24], "Al5": [8.08, 7.09, 2.48], "Al6": [2.25, 2.77, 8.8], "Al7": [0.48, 4.71, 6.62], "Al8": [5.97, 8.87, 3.47], "Al9": [9.98, 8.97, 7.02], "Al10": [8.47, 1.55, 9.95], "Al11": [3.83, 9.45, 5.52], "Al12": [2.97, 8.74, 2.9], "Al13": [4.85, 1.46, 7.86], "Al14": [4.55, 6.6, 1.9], "Al15": [8.0, 0.51, 7.07], "Al16": [7.97, 5.59, 5.41], "Al17": [8.32, 9.63, 1.28], "Al18": [0.63, 9.84, 2.33], "Al19": [9.01, 6.24, 8.34], "Al20": [2.17, 10.35, 8.19], "Al21": [5.87, 0.84, 5.16], "Al22": [10.29, 8.22, 10.36], "Al23": [2.81, 4.69, 3.76], "Al24": [1.4, 5.69, 9.27], "Al25": [7.61, 2.98, 6.95], "Al26": [4.69, 9.55, 8.3], "Al27": [9.5, 5.53, 0.59], "Al28": [3.67, 4.59, 6.86], "Al29": [9.61, 3.19, 1.52], "Al30": [6.46, 1.45, 2.33], "Al31": [1.29, 6.65, 1.68], "Al32": [5.45, 3.51, 4.5], "Al33": [7.8, 8.93, 8.92], "Al34": [0.27, 1.67, 6.6], "Al35": [8.44, 10.18, 4.32], "Al36": [1.11, 10.14, 5.19], "Al37": [10.3, 7.6, 4.13], "Al38": [8.29, 2.49, 4.54], "Al39": [2.15, 4.25, 1.29], "Al40": [4.29, 5.2, 9.83], "Al41": [3.2, 1.28, 3.08], "Al42": [3.3, 7.14, 7.7], "Al43": [6.4, 7.1, 0.09], "Al44": [0.46, 1.57, 3.57], "Al45": [6.67, 4.56, 1.71], "Al46": [0.76, 0.87, 0.32], "Al47": [4.6, 3.0, 1.59], "Al48": [9.87, 3.48, 9.01], "Al49": [4.78, 6.69, 4.98], "Al50": [6.12, 6.61, 7.74], "Al51": [3.08, 8.1, 10.41], "Al52": [7.17, 4.3, 9.81], "Al53": [3.65, 0.27, 0.32], "N54": [0.52, 8.19, 5.66], "N55": [8.35, 9.56, 6.15], "N56": [5.46, 4.02, 0.19], "N57": [6.38, 1.46, 6.85], "N58": [1.44, 0.96, 2.08], "N59": [7.03, 8.83, 0.12], "N60": [2.55, 4.32, 9.96], "N61": [4.51, 6.86, 0.05], "N62": [4.45, 1.88, 4.63], "N63": [1.21, 5.18, 4.79], "N64": [0.7, 3.12, 7.72], "N65": [4.61, 1.12, 1.71], "N66": [10.1, 2.3, 10.51], "N67": [3.46, 7.63, 5.92], "N68": [1.12, 8.05, 2.85], "N69": [10.17, 9.85, 0.72], "N70": [7.52, 0.82, 0.94], "N71": [9.23, 7.23, 1.07], "N72": [8.23, 4.23, 0.87], "N73": [10.2, 10.42, 3.93], "N74": [2.76, 10.07, 4.18], "N75": [8.03, 3.07, 8.78], "N76": [2.99, 3.21, 2.56], "N77": [7.16, 3.85, 5.32], "N78": [7.3, 1.01, 3.95], "N79": [6.04, 3.28, 2.76], "N80": [4.96, 0.36, 9.4], "N81": [1.91, 5.82, 7.39], "N82": [6.17, 8.52, 7.93], "N83": [3.09, 8.7, 8.66], "N84": [1.46, 1.66, 5.15], "N85": [6.47, 6.35, 1.88], "N86": [8.98, 1.88, 6.21], "N87": [9.02, 6.21, 3.88], "N88": [6.53, 6.78, 5.82], "N89": [3.71, 0.08, 6.93], "N90": [3.1, 9.31, 1.16], "N91": [3.58, 2.82, 7.44], "N92": [2.9, 5.79, 2.19], "N93": [2.22, 0.99, 9.6], "N94": [9.24, 5.37, 6.74], "N95": [5.63, 9.62, 5.1], "N96": [1.43, 7.2, 10.4], "N97": [7.24, 6.08, 9.14], "N98": [9.44, 8.08, 8.59], "N99": [7.76, 8.91, 3.01], "N100": [4.2, 4.88, 5.02], "N101": [8.02, 0.14, 8.86], "N102": [0.66, 10.47, 7.12], "N103": [4.56, 7.74, 3.34], "N104": [0.38, 4.84, 1.72], "N105": [4.53, 5.74, 8.02], "N106": [10.12, 5.24, 9.42], "N107": [9.69, 2.97, 3.39], "Sn108": [6.77, 8.62, 6.18]}}, "gap_in_hse06_ev": 3.39, "gap_in_r2scan_ev": 2.66, "levels": [{"charges": "+1/0", "above_valence_edge_in_hse06_ev": 2.57, "below_conduction_edge_in_hse06_ev": 0.82, "above_valence_edge_in_r2scan_ev": 2.02}, {"charges": "0/−1", "above_valence_edge_in_hse06_ev": 2.6, "below_conduction_edge_in_hse06_ev": 0.79, "above_valence_edge_in_r2scan_ev": 2.04}], "vertical_levels": [{"from_charge": "0", "to_charge": "+1", "above_valence_edge_in_hse06_ev": 1.44, "below_conduction_edge_in_hse06_ev": 1.95}, {"from_charge": "0", "to_charge": "−1", "above_valence_edge_in_hse06_ev": 3.68, "below_conduction_edge_in_hse06_ev": -0.29, "notes_on_hse06": ["Here it lies within the conduction band."]}, {"from_charge": "−1", "to_charge": "0", "above_valence_edge_in_hse06_ev": 1.5, "below_conduction_edge_in_hse06_ev": 1.89}], "u_by_charge_in_hse06_ev": {"0": 0.02}, "states_in_hse06": [{"charge": "+1", "unpaired_electrons": 0, "lowest_of_the_charges_tried_at_fermi_levels": "below 2.57 eV", "formation_energy_in_r2scan_ev": 3.77, "correction_included_in_hse06_ev": 0.38, "bonds_of_the_added_Sn": "N at 1.98, N at 2.02, N at 2.02, N at 2.03 Å", "unpaired_electrons_tried_in_either_method": [0], "starts": {"HSE06": 1, "r²SCAN": 8}, "largest_force_ev_per_angstrom": 0.017, "relaxed_positions_of_atoms_that_moved_over_0.15_angstrom": {"Al8": [5.91, 8.93, 3.32], "N55": [8.48, 9.67, 6.11], "N88": [6.47, 6.62, 5.84], "N95": [5.57, 9.69, 4.97]}}, {"charge": "0", "unpaired_electrons": 1, "carriers": "on or beside the defect", "lowest_of_the_charges_tried_at_fermi_levels": "above 2.57 eV and below 2.60 eV", "formation_energy_in_r2scan_ev": 5.79, "bonds_of_the_added_Sn": "N at 2.06, N at 2.07, N at 2.08, N at 2.17 Å", "atoms_with_most_spin": [{"atom": "Sn108", "spin": 0.31}, {"atom": "N88", "spin": 0.19, "from_the_added_atom_angstrom": 2.1, "bonds": "Al at 1.89, Al at 1.96, Al at 2.02, Sn at 2.08 Å"}, {"atom": "N55", "spin": 0.1, "from_the_added_atom_angstrom": 2.1, "bonds": "Al at 1.88, Al at 1.92, Al at 1.92, Sn at 2.07 Å"}], "unpaired_electrons_tried_in_either_method": [1], "starts": {"HSE06": 1, "r²SCAN": 18}, "largest_force_ev_per_angstrom": 0.023, "relaxed_positions_of_atoms_that_moved_over_0.15_angstrom": {"Al5": [8.12, 7.04, 2.69], "Al8": [6.14, 8.46, 3.71], "Al14": [4.64, 6.66, 1.75], "Al40": [4.18, 5.11, 9.87], "Al43": [7.27, 7.1, 0.39], "Al49": [4.68, 6.63, 4.79], "Al50": [5.68, 6.89, 8.88], "N55": [8.45, 9.68, 6.2], "N71": [9.05, 7.14, 1.02], "N82": [6.09, 8.55, 8.17], "N87": [9.18, 6.18, 3.9], "N88": [6.55, 6.84, 4.84], "N97": [7.29, 6.12, 9.34], "Sn108": [6.98, 8.23, 6.33]}}, {"charge": "−1", "unpaired_electrons": 0, "carriers": "on or beside the defect", "lowest_of_the_charges_tried_at_fermi_levels": "above 2.60 eV", "formation_energy_in_r2scan_ev": 7.83, "correction_included_in_hse06_ev": 0.03, "bonds_of_the_added_Sn": "N at 2.10, N at 2.11, N at 2.14, N at 2.42 Å", "other_minima": [{"uncorrected_energy_over_this_in_hse06_ev": 0.3, "unpaired_electrons": 0}, {"uncorrected_energy_over_this_in_hse06_ev": 0.71, "unpaired_electrons": 2, "carriers": "some trapped elsewhere in the film"}], "unpaired_electrons_tried_in_either_method": [0, 2], "starts": {"HSE06": 3, "r²SCAN": 33}, "largest_force_ev_per_angstrom": 0.039, "relaxed_positions_of_atoms_that_moved_over_0.15_angstrom": {"Al5": [8.06, 7.03, 2.73], "Al8": [6.13, 8.49, 3.75], "Al14": [4.64, 6.68, 1.74], "Al15": [7.94, 0.68, 7.08], "Al19": [8.87, 6.28, 8.21], "Al25": [8.0, 3.38, 6.91], "Al37": [10.28, 7.76, 4.09], "Al43": [7.29, 7.11, 0.37], "Al49": [4.68, 6.64, 4.74], "Al50": [5.69, 6.91, 8.86], "N55": [8.43, 9.73, 6.21], "N61": [4.47, 6.85, -0.12], "N71": [9.04, 7.15, 1.04], "N82": [6.1, 8.55, 8.12], "N87": [9.19, 6.21, 3.92], "N88": [6.54, 6.85, 4.72], "N94": [9.14, 5.06, 6.74], "N97": [7.28, 6.11, 9.33], "N103": [4.5, 7.8, 3.19], "Sn108": [7.16, 8.04, 6.38]}}]}